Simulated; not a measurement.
{"material": "amorphous SiO₂/largely crystalline HfO₂ with an oxide layer of 50% In and 50% Na", "family": "dipole layers between amorphous silica and largely crystalline hafnia", "design": {"dopant": "Na", "codopant": "In", "share": 50}, "added_cations_1e14_per_cm2": {"In": 3.63, "Na": 3.63}, "method": "Learned potentials made this structure. NEP89 quenched the two films, and PET-MAD relaxed them, and then, with every mass set to 25 u, melted the middle of the stack at 5000 K, held it at 3200 K for 4.5 ps, cooled it to 1400 K in 9 ps and then to 100 K, and relaxed it. r²SCAN at 500 eV (PAW, Γ point, dipole correction) then relaxed it for up to 12 steps, towards 0.12 eV/Å. Atoms tagged 0 stayed where the potentials put them, and those tagged 2 moved as one body. The undoped stacks' and crystalline oxides' values were calculated beforehand in the DFT code, with the same PAW files. A threshold shift is the vacuum step of a blank, which is the same stack with a layer of HfO₂, less this stack's.", "check_against_measurements": "This method missed its check: for six elements, differences between mean shifts were 0.32 V off, where 0.25 was allowed and predicting no change gives 0.44. That supports a large change's direction, and not its size. The other quantities are unchecked. No measured shift was compared for In. No measured shift was compared for Na.", "limits": "There is no silicon channel, gate metal or fixed charge, and the layer was put at the interface by hand. The potentials have no explicit long-range electrostatics. PET-MAD's energies favour large dipoles more than r²SCAN's do, so it probably exaggerates differences between layers. The slab's free faces can set its gap. The melt's height is fixed by an assumed volume for each oxide, which the added thickness mostly repeats.", "note": "This is one small glass. Its step scatters from glass to glass by 0.6 to 1.2 V, depending on the layer, so only the mean of many is a prediction. A state's shares are as the DFT code divides it among the atoms, and another division would give other shares.", "zero_of_the_shifts": "The blank only adds HfO₂ to HfO₂, which should shift nothing, yet its vacuum step lies 0.26 ± 0.05 V from that of the stack with no layer, for an unknown cause. So the zero of these shifts is unsure by about that much, and those from the blank were mostly more negative than the measured ones.", "threshold_shift_of_all_cells_V": {"mean": -0.918, "standard_error": 0.085, "cells": 128, "mean_from_the_stack_with_no_layer": -0.653}, "r2SCAN": {"vacuum_step_hafnia_less_silica_eV": -2.148, "slab_gap_eV": 2.82, "highest_filled_state_shares": {"Si": 0.04, "O": 0.94, "Hf": 0.0, "Na": 0.01, "In": 0.0}, "lowest_empty_state_shares": {"Si": 0.03, "O": 0.53, "Hf": 0.11, "Na": 0.02, "In": 0.32}, "threshold_shift_V": 1.187, "largest_force_left_eV_per_angstrom": 0.087, "dopants": {"In": {"effective_coordination_number": 3.9, "oxygen_bond_angstrom": 2.082, "share_of_its_oxygens_on_Si": 0.69, "share_of_its_oxygens_on_Hf": 0.5}, "Na": {"effective_coordination_number": 4.85, "oxygen_bond_angstrom": 2.401, "share_of_its_oxygens_on_Si": 0.55, "share_of_its_oxygens_on_Hf": 0.6}}, "Si_O_Si_bridges": 39, "oxygens_on_one_Si": 18, "O_O_bonds": 0}, "structure_from_the_learned_potentials": {"cell_angstrom": [10.5, 10.5, 29.0], "elements": "Si O Si O O Si Si O Si O O O O Si O Si O O O O Si O Si O O Si Si Si O O O O Si O O Si O O O Si O O O Si O Si O O O O O O O Si Si O O O O O O O Si Si Si O Si O O Si O O Hf Hf Hf Hf Hf O O O Hf Hf O Hf Hf O O O O O O Hf O O O O O O Hf Hf O Hf O O O O O O Hf O O O Hf O Hf O Hf Hf O O O O O Hf O Hf O O O O O Hf Hf O Hf Hf O O O O O O O O O O Na O O In O In O Na O In In Na Na O", "tags": "1111001010010000000001011110000101010010101000101011001100011111111100112221222221112211211212121111121211121212221211212212121212211221211121221111111111111111", "positions_angstrom": [[6.941, 4.739, 9.294], [4.083, 4.445, 12.908], [0.113, 2.371, 16.471], [6.123, 9.669, 17.436], [0.617, 8.298, 5.966], [5.634, 7.336, 8.646], [5.5, 4.649, 13.625], [6.863, 6.361, 9.096], [4.957, 9.645, 16.212], [8.092, 10.269, 8.042], [0.619, 5.64, 6.101], [4.791, 7.916, 9.941], [3.835, 1.949, 5.475], [0.667, 4.243, 6.931], [4.625, 6.351, 7.82], [8.202, 0.136, 6.447], [4.425, 3.103, 7.717], [7.179, 9.641, 5.636], [0.771, 4.534, 8.53], [8.822, 2.155, 8.676], [4.677, 1.736, 8.555], [5.565, 4.211, 9.865], [8.435, 2.931, 7.309], [2.174, 8.716, 9.949], [6.619, 4.937, 12.501], [1.895, 8.075, 13.212], [3.074, 1.051, 10.978], [1.352, 7.004, 6.562], [7.817, 1.752, 6.324], [5.42, 7.312, 5.474], [9.778, 3.491, 6.609], [10.354, 9.872, 10.664], [3.579, 0.453, 6.118], [5.548, 5.898, 14.641], [2.006, 3.444, 6.499], [3.562, 8.586, 10.784], [9.753, 10.49, 5.967], [1.272, 7.04, 8.195], [8.646, 8.133, 11.353], [5.799, 8.831, 6.04], [3.959, 10.154, 11.152], [2.869, 7.014, 6.013], [1.824, 0.791, 9.98], [7.788, 0.97, 9.09], [6.238, 1.427, 8.879], [0.658, 9.84, 6.463], [8.115, 4.419, 10.404], [2.009, 0.063, 5.909], [10.432, 6.394, 10.269], [0.725, 9.852, 8.072], [7.946, 0.282, 10.557], [4.11, 0.577, 16.258], [3.978, 0.544, 7.696], [3.627, 3.347, 6.321], [9.807, 6.995, 11.617], [8.792, 10.211, 12.97], [5.976, 8.555, 7.633], [4.214, 4.76, 5.722], [7.401, 4.099, 7.832], [0.451, 7.604, 12.563], [1.725, 6.305, 17.895], [3.979, 2.06, 10.01], [8.104, 4.539, 12.016], [1.177, 5.881, 9.358], [8.91, 9.759, 11.41], [2.036, 7.008, 14.449], [1.1, 9.893, 9.637], [8.463, 3.216, 12.873], [4.566, 9.791, 5.557], [4.319, 6.324, 6.217], [2.81, 1.815, 12.317], [2.472, 5.525, 10.224], [6.932, 4.434, 21.994], [9.52, 2.681, 23.093], [4.269, 9.683, 23.086], [2.645, 4.434, 18.076], [9.522, 9.68, 23.09], [8.373, 0.934, 23.518], [5.523, 6.182, 21.51], [2.802, 6.183, 21.705], [1.686, 4.434, 21.997], [5.588, 6.131, 19.447], [6.825, 4.553, 19.803], [10.449, 2.71, 19.447], [9.519, 6.18, 23.092], [5.563, 4.437, 23.469], [3.623, 10.036, 18.749], [1.401, 4.396, 19.843], [0.313, 7.936, 23.459], [4.258, 7.712, 19.365], [9.317, 6.153, 17.651], [1.686, 7.934, 21.989], [9.11, 5.765, 12.46], [8.372, 4.434, 23.521], [9.263, 1.032, 19.596], [0.312, 4.429, 23.467], [3.938, 8.344, 16.521], [1.401, 1.11, 19.592], [2.631, 8.128, 18.286], [8.089, 2.83, 14.785], [5.671, 9.522, 14.779], [6.935, 7.929, 21.991], [3.597, 4.608, 16.293], [2.799, 2.686, 21.709], [8.12, 4.413, 15.892], [6.698, 6.199, 17.732], [9.46, 7.878, 19.438], [0.274, 2.676, 21.511], [2.439, 0.835, 17.786], [8.053, 6.18, 21.699], [6.786, 7.988, 19.741], [5.52, 2.692, 21.509], [6.936, 0.934, 21.991], [2.799, 9.684, 21.697], [10.328, 9.716, 19.376], [5.562, 0.935, 23.458], [7.764, 0.961, 17.959], [5.43, 9.511, 19.434], [8.373, 7.927, 23.518], [8.297, 8.068, 15.804], [8.048, 2.685, 21.704], [3.122, 7.937, 23.516], [6.608, 2.778, 17.558], [4.27, 2.685, 23.095], [1.433, 7.91, 19.916], [1.683, 0.933, 21.991], [4.132, 4.874, 19.214], [3.122, 0.932, 23.516], [9.38, 4.402, 19.384], [0.271, 9.685, 21.505], [5.563, 7.934, 23.462], [8.112, 7.784, 17.743], [7.897, 4.522, 17.9], [3.122, 4.437, 23.526], [4.271, 6.184, 23.095], [0.109, 6.171, 19.322], [5.522, 9.679, 21.502], [8.804, 9.744, 17.92], [6.554, 0.721, 19.632], [3.535, 2.516, 17.942], [0.278, 6.179, 21.512], [1.211, 9.522, 17.908], [0.313, 0.929, 23.465], [8.045, 9.681, 21.709], [1.042, 1.076, 16.34], [1.912, 9.597, 13.601], [3.891, 0.094, 13.562], [5.925, 3.235, 14.497], [0.96, 3.281, 17.564], [3.753, 6.469, 15.244], [9.28, 2.37, 17.507], [3.839, 4.205, 10.908], [3.19, 7.793, 12.155], [9.385, 6.205, 14.928], [7.77, 1.012, 15.725], [7.767, 9.657, 14.663], [4.881, 2.836, 16.296], [5.234, 2.793, 19.43], [0.9, 1.052, 13.56], [10.142, 2.784, 15.017]]}, "structure_after_r2SCAN": {"cell_angstrom": [10.5, 10.5, 29.0], "elements": "Si O Si O O Si Si O Si O O O O Si O Si O O O O Si O Si O O Si Si Si O O O O Si O O Si O O O Si O O O Si O Si O O O O O O O Si Si O O O O O O O Si Si Si O Si O O Si O O Hf Hf Hf Hf Hf O O O Hf Hf O Hf Hf O O O O O O Hf O O O O O O Hf Hf O Hf O O O O O O Hf O O O Hf O Hf O Hf Hf O O O O O Hf O Hf O O O O O Hf Hf O Hf Hf O O O O O O O O O O Na O O In O In O Na O In In Na Na O", "tags": "1111001010010000000001011110000101010010101000101011001100011111111100112221222221112211211212121111121211121212221211212212121212211221211121221111111111111111", "positions_angstrom": [[6.981, 4.747, 9.287], [4.284, 4.73, 12.903], [0.49, 2.638, 16.169], [6.491, 9.827, 17.138], [0.617, 8.298, 5.966], [5.634, 7.336, 8.646], [5.78, 4.872, 13.49], [6.863, 6.361, 9.096], [5.318, 9.815, 15.93], [8.092, 10.269, 8.042], [0.619, 5.64, 6.101], [4.853, 7.96, 9.957], [3.835, 1.949, 5.475], [0.667, 4.243, 6.931], [4.625, 6.351, 7.82], [8.202, 0.136, 6.447], [4.425, 3.103, 7.717], [7.179, 9.641, 5.636], [0.771, 4.534, 8.53], [8.822, 2.155, 8.676], [4.677, 1.736, 8.555], [5.654, 4.174, 9.937], [8.435, 2.931, 7.309], [2.276, 8.763, 9.911], [6.833, 5.098, 12.314], [1.971, 8.247, 13.182], [3.112, 1.116, 10.968], [1.352, 7.004, 6.562], [7.817, 1.752, 6.324], [5.42, 7.312, 5.474], [9.778, 3.491, 6.609], [10.406, 9.825, 10.565], [3.579, 0.453, 6.118], [5.863, 6.156, 14.466], [2.006, 3.444, 6.499], [3.64, 8.655, 10.781], [9.753, 10.49, 5.967], [1.272, 7.04, 8.195], [8.704, 8.197, 11.43], [5.799, 8.831, 6.04], [4.0, 10.23, 11.162], [2.869, 7.014, 6.013], [1.832, 0.821, 10.026], [7.788, 0.97, 9.09], [6.238, 1.427, 8.879], [0.658, 9.84, 6.463], [8.278, 4.507, 10.273], [2.009, 0.063, 5.909], [10.531, 6.503, 10.268], [0.725, 9.852, 8.072], [7.973, 0.29, 10.552], [4.481, 0.764, 15.984], [3.978, 0.544, 7.696], [3.627, 3.347, 6.321], [9.912, 7.09, 11.615], [9.112, 10.409, 12.859], [5.976, 8.555, 7.633], [4.214, 4.76, 5.722], [7.401, 4.099, 7.832], [0.531, 7.723, 12.584], [2.125, 6.52, 17.601], [3.994, 2.091, 9.983], [8.304, 4.626, 11.874], [1.218, 5.878, 9.349], [9.01, 9.817, 11.358], [2.135, 7.226, 14.463], [1.173, 9.909, 9.6], [8.637, 3.265, 12.671], [4.566, 9.791, 5.557], [4.319, 6.324, 6.217], [2.917, 2.015, 12.249], [2.511, 5.494, 10.216], [7.365, 4.662, 21.682], [9.952, 2.909, 22.78], [4.702, 9.912, 22.773], [3.037, 4.657, 17.759], [9.954, 9.909, 22.778], [8.805, 1.163, 23.206], [5.956, 6.41, 21.197], [3.234, 6.411, 21.392], [2.118, 4.662, 21.684], [6.006, 6.35, 19.14], [7.238, 4.77, 19.509], [10.872, 2.944, 19.14], [9.951, 6.408, 22.779], [5.996, 4.665, 23.156], [4.02, 10.236, 18.471], [1.832, 4.609, 19.543], [0.745, 8.164, 23.146], [4.68, 7.921, 19.027], [9.744, 6.359, 17.375], [2.118, 8.163, 21.676], [9.313, 5.799, 12.418], [8.804, 4.662, 23.208], [9.682, 1.268, 19.31], [0.745, 4.658, 23.154], [4.27, 8.552, 16.2], [1.811, 1.33, 19.282], [3.04, 8.329, 17.961], [8.392, 3.009, 14.601], [6.007, 9.728, 14.487], [7.367, 8.157, 21.678], [3.93, 4.779, 15.974], [3.231, 2.914, 21.396], [8.514, 4.647, 15.618], [7.122, 6.416, 17.45], [9.898, 8.098, 19.153], [0.707, 2.904, 21.198], [2.839, 1.013, 17.478], [8.486, 6.408, 21.386], [7.206, 8.212, 19.45], [5.952, 2.92, 21.197], [7.368, 1.162, 21.678], [3.231, 9.913, 21.385], [10.748, 9.947, 19.069], [5.994, 1.164, 23.145], [8.18, 1.184, 17.697], [5.829, 9.72, 19.13], [8.805, 8.155, 23.206], [8.712, 8.233, 15.568], [8.481, 2.914, 21.391], [3.555, 8.166, 23.203], [7.004, 2.998, 17.26], [4.702, 2.914, 22.782], [1.863, 8.139, 19.612], [2.116, 1.162, 21.678], [4.566, 5.099, 18.849], [3.555, 1.16, 23.204], [9.799, 4.622, 19.122], [0.704, 9.913, 21.192], [5.996, 8.162, 23.149], [8.526, 7.99, 17.491], [8.316, 4.748, 17.617], [3.554, 4.665, 23.213], [4.703, 6.413, 22.782], [0.533, 6.388, 19.02], [5.954, 9.908, 21.19], [9.202, 9.963, 17.654], [6.952, 0.937, 19.335], [3.887, 2.717, 17.692], [0.711, 6.407, 21.199], [1.616, 9.732, 17.59], [0.745, 1.157, 23.152], [8.478, 9.909, 21.396], [1.422, 1.346, 16.08], [2.013, 9.786, 13.478], [4.002, 0.326, 13.534], [6.244, 3.449, 14.302], [1.3, 3.613, 17.22], [3.97, 6.604, 14.84], [9.671, 2.608, 17.226], [3.888, 4.188, 10.95], [3.264, 7.87, 12.16], [10.011, 6.417, 14.782], [8.124, 1.181, 15.526], [8.087, 9.816, 14.5], [5.228, 3.018, 16.061], [5.639, 3.027, 19.126], [0.896, 1.191, 13.305], [10.461, 2.974, 14.715]]}, "run_times": ["melt and quench of 2 cells with the learned potential PET-MAD, 64 runs (160 atoms): 1,886 to 6,805 s each on 4 vCPUs (AMD EPYC, Intel Xeon).", "r²SCAN relaxation, 128 runs (160 atoms): 115 to 591 s each on 16 vCPUs (AMD EPYC, Intel Xeon).", "HSE06 single point, 4 runs (160 atoms): 429 to 851 s each on 16 vCPUs (AMD EPYC, Intel Xeon)."]}